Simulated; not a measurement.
{"formula": "BaSr2(PO4)2", "space_group": "R-3m", "property": "electronic permittivity and Born charges", "method": {"name": "HSE06 perturbation theory, with the ions held, on the structure from r²SCAN", "program": "dft", "known_error": "In our tests of HSE06 on 19 crystals without moments, the electronic permittivity was typically 2% from the measured one, and at worst 35% too low."}, "notes": ["The indices and the reflectance, at normal incidence, hold well below the gap and above the vibrations, and the polarisability is by Clausius and Mossotti's relation. A single permittivity is a mean over directions, and the single index and the reflectance follow from the mean electronic permittivity. The principal indices are listed lowest first, and the birefringence is their spread.", "Tensors have x along a and y in the plane of a and b, and a Born tensor is that of the atom at its site's listed position, with a row for each direction of the field. An element's sites are numbered in the structure's order.", "The structure's stability wasn't tested in HSE06.", "The remaining notes are on the crystal's structure and ground state.", "The gap in r²SCAN is typically 20 to 30% too narrow, by our tests."], "values": {"electronic_permittivity": 2.94, "refractive_index": 1.72, "principal_refractive_indices": [1.715, 1.717, 1.717], "birefringence": 0.002, "reflectance_below_the_gap": 0.07, "electronic_polarisability_Å3_per_formula_unit": 16.3, "electronic_permittivity_tensor": [[2.95, 0, 0], [0, 2.95, 0], [0, 0, 2.94]], "born_charges_e": [{"site": "Ba", "mean": 2.7, "tensor": [[2.7, 0, 0], [0, 2.7, 0], [0, 0, 2.71]]}, {"site": "Sr", "mean": 2.67, "tensor": [[2.61, 0, 0], [0, 2.61, 0], [0, 0, 2.77]]}, {"site": "P", "mean": 3.33, "tensor": [[3.32, 0, 0], [0, 3.32, 0], [0, 0, 3.34]]}, {"site": "O1", "mean": -1.78, "tensor": [[-1.39, 0, 0], [0, -1.39, 0], [0, 0, -2.55]]}, {"site": "O2", "mean": -1.86, "tensor": [[-2.19, 0.39, 0.22], [0.39, -1.74, -0.13], [0.25, -0.14, -1.64]]}]}, "structure": {"cell": {"a": 5.448, "c": 20.258}, "sites": [["Ba", "3a", 0, 0, 0], ["Sr", "6c", 0, 0, 0.208], ["P", "6c", 0, 0, 0.4101], ["O", "6c", 0, 0, 0.3341], ["O", "18h", 0.1541, 0.8459, 0.5636]], "relaxed_in": "r²SCAN", "starting_structure": "a calculated one from the Materials Project"}, "ground_state": {"method": "r²SCAN", "program": "dft", "energy_above_hull_meV_per_atom": 13, "magnetic_order": "none"}, "run_times": {"this_property": ["HSE06 single point (13 atoms, 16 k-points): 8 s on 16 vCPUs (AMD EPYC).", "HSE06 DFPT permittivity and Born charges with their ground state (13 atoms, 16 k-points, further k-points of its own for the field's response): 33 s on 16 vCPUs (AMD EPYC).", "Together these used 11 vCPU-minutes."]}}